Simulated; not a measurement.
{"formula": "NiCo2Se6", "space_group": "C2/m", "property": "Bader charges", "method": {"name": "r²SCAN+rVV10, with Bader's analysis of the density", "program": "our DFT code", "known_error": "In our tests on over 100 crystals, our DFT code's and VASP's mean charges of an element differed by 0.01 e in the median, and by about 0.3 e at most, in perchlorates, where our DFT code's match a calculation with all the electrons."}, "notes": ["A Bader charge is not an oxidation state: in a salt it's usually smaller, and in an alloy it also counts how the atoms share the space.", "Our own script averages the atoms' charges, and gives any maximum of the density on a bond between two like atoms of a non-metal or metalloid to those atoms.", "Electrons between the atoms, as in an electride, count as an atom's unless the density has a maximum there."], "structure": {"cell": {"a": 10.471, "b": 3.603, "c": 10.296, "beta": 118.76}, "sites": [["Ni", "2a", 0, 0, 0], ["Co", "4i", 0.335, 0, 0.6667], ["Se", "4i", 0.1097, 0, 0.4476], ["Se", "4i", 0.2232, 0, 0.2233], ["Se", "4i", 0.4409, 0, 0.1126]], "relaxed_in": "r²SCAN+rVV10", "starting_structure": "a calculated one from the Alexandria database"}, "values": {"mean_charges_e": {"Ni": 0.47, "Co": 0.54, "Se": -0.26}, "mean_basin_volumes_Å3": {"Ni": 10.4, "Co": 10.3, "Se": 23.2}}, "ground_state": {"method": "r²SCAN+rVV10", "program": "our DFT code", "energy_above_hull_meV_per_atom": 58, "magnetic_order": "none"}, "run_times": {"this_property": ["Our DFT code, r²SCAN+rVV10 single point with Bader charges (9 atoms, 540 k-points): 21 s on 16 vCPUs (AMD EPYC)."]}}